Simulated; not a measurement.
{"guest": "I", "face": "CoSi₂(111)", "about": "I in place of Co, from the face inwards. That bears on whether it gathers at the face of a growing film of CoSi2, or is buried in it. The face was cut from the crystal with a = 5.35 Å, with Si outermost. ", "method": "Plane-wave PAW DFT in VASP 6.6.1, with its usual datasets at 450 eV. rev-vdW-DF2 made the structures, from the proposals of the learned potential PET-MAD. RPBE, BEEF-vdW and r²SCAN+rVV10 are single points on those, with all lengths scaled to each one's own lattice. The face is an ideal one, in a small cell with no other defect, and energies are electronic unless they say otherwise. The slab is Co16Si32, 10.7 Å thick with its lowest 12 atoms held, in a cell of 0.50 nm² by 24.3 Å. Its k-mesh is 3×3 for structures and 5×5 for energies, which are extrapolated from a Gaussian smearing of 0.2 eV, and have a dipole correction. The slab's runs have no spin, and each state was tested for a magnet from one start in rev-vdW-DF2. Against rev-vdW-DF2's, lengths are +0.7% in RPBE, +0.2% in BEEF-vdW, -0.7% in r²SCAN+rVV10. The guest is counted from HI less ½ H2, in the gas, and the atom that it replaces from ferromagnetic solid Co, which needn't be in equilibrium with this compound.", "search": "One Co atom was replaced in each of 2 of its planes. At each site, PET-MAD relaxed 32 starts up to 1.5 Å off the site, and DFT the lowest one or two that stayed within 2.4 Å of it and left the other atoms on theirs. Any structure in which whole planes of the film had slid was set aside, even if lower, since these values are for the unfaulted film. The guest may be lower between the atoms, on top of the face, or where a neighbour has filled the site, none of which is sought here, and nor is any barrier.", "known_errors": ["Our check against measurements, mostly quoted ones, had only lone atoms in pure metals, with no halogen and only two on a lattice site. It added the interstitials' zero-point energies. For the deepest H's energy against the enthalpy of solution in the bulk, in 14 cases (H), rev-vdW-DF2 was off by a mean 0.11 eV (24% of their mean size), and by 21% in the changes between them, which met our mark. The first figure is 42% in RPBE, 52% in BEEF-vdW and 23% in r²SCAN+rVV10. For the face's state against the deepest, beside the enthalpy of segregation, in 15 cases (C, S, Si and H), rev-vdW-DF2 was off by a mean 0.29 eV (23% of their mean size), and by 56% in the changes between them, which missed our mark. The first figure is 25% in RPBE, 25% in BEEF-vdW and 30% in r²SCAN+rVV10. Those on a lattice site were off by 0.70 eV (50%) and 0.75 eV (79%), against measurements that we had marked beforehand as weak.", "In random samples, the differences between a case's states and tops moved by a mean 0.01 eV (1% of their mean size) and at most 0.10 eV, in 174 cases, with two more k-points each way in rev-vdW-DF2. Lone atoms' formation energies then moved by a mean 0.01 eV (1% of their mean size) and at most 0.14 eV, in 171 cases. The Bader charges' grid wasn't tested.", "Our DFT code, a second code with its own datasets, differed on the energies between states and tops by a mean 0.02 eV (1% of their mean size) and at most 0.14 eV, in 122 cases, and in r²SCAN+rVV10 by a mean 0.02 eV (1% of their mean size) and at most 0.15 eV, in 122 cases. It didn't repeat the formation energies.", "On lattice sites, a larger slab moved those differences in rev-vdW-DF2 by a mean 0.11 eV (13% of their mean size) and at most 0.53 eV, in 18 cases, and the formation energies by a mean 0.09 eV (5% of their mean size) and at most 0.59 eV, in 20 cases.", "Between the atoms, a larger slab moved those differences in rev-vdW-DF2 by a mean 0.08 eV (4% of their mean size) and at most 0.37 eV, in 9 cases, and the formation energies by a mean 0.05 eV (4% of their mean size) and at most 0.20 eV, in 9 cases.", "With three times the starts, on the same potential, 1 of 119 states and 1 of 15 tops were new or over 0.05 eV lower."], "sites": [{"site_under_the_outermost_atoms_Å": 0.7, "outcome": "No minimum was found with the guest on that site. DFT's starts ended 2 with the guest over 2.4 Å from the site."}, {"site_under_the_outermost_atoms_Å": 3.8, "the_guest_lies": "in the site", "formation_energy_eV": {"rev-vdW-DF2": 4.54, "RPBE": 5.02, "BEEF-vdW": 4.87, "r²SCAN+rVV10": 4.86, "range": "0.48 eV, 10% of their mean size", "signs": "agree"}, "in_rev-vdW-DF2": {"move_off_the_site_Å": 0.33, "height_over_the_clean_face's_outermost_atoms_Å": -3.45, "nearest_neighbours_Å": {"Si": [2.7, 2.7, 2.7, 2.74, 2.74, 2.74, 2.92, 2.99]}, "bader_charge_e": -0.53, "largest_move_of_a_film_atom_Å": 1.01, "it_and_its_neighbours_Å": "I 0.00 0.00 -3.45; Si 0.00 2.54 -2.53; Si 2.20 -1.27 -2.53; Si -2.20 -1.27 -2.53; Si 2.17 1.25 -4.55; Si -2.17 1.25 -4.55; Si 0.00 -2.51 -4.55; Si 0.00 0.00 -6.37; Si 0.00 0.00 -0.45"}}], "run_times": ["rev-vdW-DF2 single points on a crystal at several volumes in VASP, 2 runs (2 to 3 atoms): 390 to 432 s each on 16 vCPUs (AMD EPYC).", "RPBE single points on a crystal at several volumes in VASP, 2 runs (2 to 3 atoms): 37 to 76 s each on 16 vCPUs (AMD EPYC).", "BEEF-vdW single points on a crystal at several volumes in VASP, 2 runs (2 to 3 atoms): 399 to 445 s each on 16 vCPUs (AMD EPYC).", "r²SCAN+rVV10 single points on a crystal at several volumes in VASP, 2 runs (2 to 3 atoms): 148 to 214 s each on 16 vCPUs (AMD EPYC).", "a search with the learned potential PET-MAD, 3 runs (48 atoms): 45 to 58 s each on 16 vCPUs (AMD EPYC, Intel Xeon).", "rev-vdW-DF2 relaxation of a slab in VASP, with the learned potential PET-MAD choosing the steps, 5 runs (48 atoms): 300 to 1,051 s each on 16 vCPUs (AMD EPYC).", "rev-vdW-DF2 single point on a slab in VASP, with Bader's charges by critic2, 2 runs (48 atoms): 377 to 617 s each on 16 vCPUs (AMD EPYC).", "RPBE, BEEF-vdW and r²SCAN+rVV10 single points on a slab in VASP, 2 runs (48 atoms): 1,257 to 1,640 s each on 16 vCPUs (AMD EPYC, Intel Xeon).", "rev-vdW-DF2 test for spin in VASP, 2 runs (48 atoms): 543 to 732 s each on 16 vCPUs (AMD EPYC, Intel Xeon).", "rev-vdW-DF2 relaxation of a molecule, and its single points in four functionals, in VASP, 2 runs (2 atoms): 132 to 291 s each on 16 vCPUs (AMD EPYC, Intel Xeon)."]}